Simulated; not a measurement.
{"property": "binding of a point defect to a dislocation", "host": "GaAs", "host_structure": "zinc-blende", "dislocation": "Lomer edge dislocation", "burgers_vector": "1/2⟨110⟩, 4.01 Å long", "line": "⟨110⟩", "glide_plane": "{001}", "core": "Ga core", "form": "5/7 ring (rings as seen along the line)", "defect": "Fe in place of Ga", "definition": "The defect's energy in the perfect crystal less that at its best place found at the core, each over the same cell without it, so that a positive value means attraction. The defect is defined by the atoms added and removed, and may take any shape. The main value has the Fermi level 47% of the way up each method's own gap, which is about as near to the middle as the clean cores stay neutral in HSE06, and on each side the charge that HSE06 makes stable there, among those found. The cores' own bands keep their filling.", "cell": "A periodic cell of 560 atoms, 16.0 Å long along the line, has two straight dislocations of opposite sign. Each lies 20 Å from the nearest other, and the cell was strained to cancel its mean stress, except along the line. The two cores are chemically unlike, and can carry opposite charges, which shifts each one's electrostatic potential. One dislocation takes the defect.", "method": "Plane-wave PAW DFT in our DFT code, at 0 K, with no vibrations or spin–orbit coupling. Every run has a cutoff of 330 eV (the middle of its fade, and below the program's default for many elements), with our DFT code's larger frozen core for As, and Gaussian smearing of 0.01 eV. r²SCAN relaxed the structures, at its own lattice. The values in HSE06 and a dielectric-dependent r²SCAN hybrid (8.6% exact exchange, which is 1/ε∞ in r²SCAN) are single points on those. Each supercell's energy follows our DFT code's search for lower electronic states, magnetic ones included. The reference is a perfect supercell of 576 atoms with the same length along the line. Forces are under 0.02 eV/Å, at the k-point (¼, ¼, ¼). Charged cells have Kumagai and Oba's correction, with r²SCAN's static permittivity (a mean of 13.7), and the two cells are aligned by the potential at the atoms farthest from the cores. A charge counts only where our own test finds its carriers bound to the defect, and not spread through the cell or along a core. A carrier that only a hybrid's own relaxation would trap is missed.", "search": "At the core the learned potential PET-OMat made 54 relaxations, from unlike sites and from random leaps. At each charge of the main search another learned potential relaxed 33 starts. DFT relaxed 18 structures: the lowest of those and some sites picked for their strain or bonding, and at other charges its own lowest and some with a bond opened. The perfect crystal was searched likewise, with 4 in DFT.", "known_errors": "This kind of calculation missed its small check against measurements. In Si, r²SCAN binds neutral O 44% and neutral B 90% more strongly than measured, and neutral Au 53% more weakly, though measurements average over sites. A weaker check of sites, mostly against images of nitride alloys, passed with 9 of 10: in eight cases in GaN, AlN and diamond (four from one experiment) r²SCAN puts the solute on the observed side of the core, as its size alone would, and in GaN it picks the dislocation that gathers more Al, but not the one that gathers more Mg. Binding energies in other hosts, and the charge levels, are unchecked. In 15 repeats, a cell with 1.8 times the atoms changed r²SCAN's binding by 0.025 eV (3%) on average, and by up to 0.08 eV (20%) for a charged dopant in GaAs. In 5, a longer line changed it by 0.016 eV (1%) on average. In 29 random cases, two searches from different seeds, one twice as wide and neither with exchanges of atoms, gave main values within 0.05 eV in 25. For a vacancy and an interstitial in SiC they differed by 0.6 and 0.7 eV (19 and 66%). In 6 cases the energy at some charge differed by over 0.1 eV, so the other charges and the levels are less sure. On 67 bindings in 14 semiconductors, r²SCAN in VASP differed by 0.024 eV (2%) on average, and at most by 0.18 eV (43%), for Cu in InP. That leaves out five in which VASP ended in another spin state, and those in which it gave no value. In 58 tests of r²SCAN, PBEsol and RPBE on small cells, these settings gave forces within 0.5% of those at 600 eV with the default cores.", "doubts": ["A charged defect's binding here includes the electrostatic potential of a charged line, which depends on the distance to the other core, and in a real crystal on its screening.", "Some of these results are doubtful; see the notes after them."], "charge": {"at_the_core": -1, "in_the_perfect_crystal": -1}, "by_place": {"about": "r²SCAN's binding at each unlike place that it relaxed, with the charge 0 there and in the perfect crystal. ", "columns": ["x from the core's middle (Å)", "y", "the clean site's volume (% over the crystal's)", "nearest atoms", "binding (eV)"], "rows": [[5.0, -1.3, 1.5, "4 As at 2.42–2.53 Å"], [-9.0, -1.2, 1.5, "4 As at 2.41–2.52 Å"], [-2.3, 1.5, 10.4, "4 As at 2.46–2.65 Å", 0.15], [-10.0, 7.5, 0.0, "4 As at 2.41–2.44 Å", 0.03, "between the dislocations"], [0.0, -4.5, -10.6, "4 As at 2.36–2.37 Å", 0.0], [0.0, 4.2, 11.0, "4 As at 2.51–2.54 Å", -0.02], [1.3, -1.7, 1.9, "3 As + 1 Ga at 2.39–2.49 Å", -0.28]]}, "structures_in_r²SCAN": {"about": "Of the main states. Atoms are given in Å from the guest, with z along the line, and at the core y normal to {001}. The crystal's nearest neighbours are 2.45 Å apart. A Löwdin charge depends on its basis, and suits only a comparison of the two places.", "clean_core": {"period_ang": 4.01, "in_8.02_ang_of_line": {"rings_of_3_4_5_or_7_atoms": {"5": 4, "7": 4}, "atoms_without_their_four_usual_neighbours": {"Ga bonded to 3 As and 1 Ga": 4}}, "shortest_and_longest_bonds_ang": {"Ga–As": [2.37, 2.71], "Ga–Ga": [2.43, 2.44]}, "least_and_greatest_bond_angle_deg": [98, 133]}, "at_the_core": {"ang_from_the_core's_middle": 9.1, "side": "the extra half-plane's (compressed)", "clean_site's_Voronoi_volume_percent_over_the_crystal's": 1.5, "clean_site's_neighbours": {"As": 4}, "electron's_potential_energy_at_the_clean_site_over_the_far_atoms'_eV": -0.02, "nearest_atoms": "4 As at 2.39–2.52 Å", "ang_off_its_site": 0.09, "host_atoms_that_moved_over_0.3_bonds": 0, "Lowdin_charge_e": 0.96, "moment_added_to_the_cell_muB": 4.0, "guest's_Hirshfeld_moment_muB": 3.34, "charge_correction_eV": 0.05, "atoms": ["Fe 0.00 0.00 0.00", "As -1.94 1.40 0.04", "As -0.48 -1.41 -1.94", "As -0.49 -1.38 1.97", "As 2.06 1.45 0.02", "Ga 1.40 -2.86 2.01", "Ga -1.58 2.82 -1.94", "Ga 1.40 -2.88 -1.99", "Ga -1.59 2.83 2.01", "Ga 3.92 -0.06 0.02", "Ga -0.11 -0.07 -3.96", "Ga -0.11 -0.06 4.01", "Ga -4.10 0.03 0.03", "Ga 2.46 2.82 -1.96", "Ga 2.46 2.82 2.01", "As 3.48 -1.49 -1.97", "As 3.48 -1.48 2.01", "Ga -2.50 -2.88 -2.00", "Ga -2.50 -2.87 2.05"]}, "in_the_perfect_crystal": {"nearest_atoms": "4 As at 2.42 Å", "ang_off_its_site": 0.0, "host_atoms_that_moved_over_0.3_bonds": 0, "Lowdin_charge_e": 0.96, "moment_added_to_the_cell_muB": 4.0, "guest's_Hirshfeld_moment_muB": 3.33, "charge_correction_eV": 0.05, "atoms": ["Fe 0.00 0.00 0.00", "As 1.15 -0.81 1.97", "As -0.01 2.42 0.00", "As -2.29 -0.80 0.00", "As 1.15 -0.81 -1.97", "Ga 0.02 -0.02 3.98", "Ga -2.32 -3.24 0.00", "Ga 2.28 3.26 0.00", "Ga 0.03 -0.02 -3.98", "Ga -3.47 -0.02 1.97", "Ga -1.14 3.28 1.97", "Ga -3.47 -0.02 -1.98", "Ga -1.14 3.28 -1.98", "Ga 3.45 -0.02 2.01", "Ga 1.17 -3.25 2.01", "Ga 3.45 -0.02 -2.02", "Ga 1.17 -3.24 -2.02"]}}, "notes_on_the_results": {"doubts": ["In r²SCAN the clean cell would itself take up charge at that Fermi level, so the neutral line isn't the true reference there.", "So whatever happens over about 5 Å from a core may owe more to the cell than to a lone dislocation."]}, "run_times": ["r²SCAN relaxation of the host alone in the dipole's cell, with a search for lower electronic states, in our DFT code (560 atoms): 49 s on one H200.", "a search of a defect's sites and shapes, with the learned potential PET-OMat, 2 runs (560 to 576 atoms): 182 to 202 s each on 16 vCPUs (AMD EPYC, Intel Xeon).", "r²SCAN relaxation of the defect in the dipole's cell, with a search for lower electronic states, in our DFT code, 18 runs (560 atoms): 83 to 358 s each on one H100.", "relaxations with a learned potential, and not DFT, 8 runs (560 to 576 atoms): 3 to 6 s each on one shared H100.", "HSE06 single point of the defect in the dipole's cell, with a search for lower electronic states, in our DFT code, 5 runs (560 atoms): 199 to 770 s each on one H100.", "HSE06 single point of the host alone in the dipole's cell, with a search for lower electronic states, in our DFT code (560 atoms): 83 s on one H200.", "r²SCAN relaxation of carriers that the clean core traps, in the dipole's cell, with a search for lower electronic states, in our DFT code, 2 runs (560 atoms): 45 to 52 s each on one H200.", "HSE06 single point of carriers that the clean core traps, in the dipole's cell, with a search for lower electronic states, in our DFT code (560 atoms): 82 s on one H200.", "dielectric-dependent r²SCAN hybrid single point of the defect in the dipole's cell, with a search for lower electronic states, in our DFT code (560 atoms): 704 s on one H100.", "dielectric-dependent r²SCAN hybrid single point of the host alone in the dipole's cell, with a search for lower electronic states, in our DFT code (560 atoms): 116 s on one H200.", "r²SCAN relaxation of the host alone in the perfect supercell, with a search for lower electronic states, in our DFT code (576 atoms): 41 s on one H100.", "r²SCAN relaxation of the defect in the perfect supercell, with a search for lower electronic states, in our DFT code, 3 runs (576 atoms): 116 to 162 s each on one H200.", "r²SCAN relaxation of the defect in the perfect supercell, with a search for lower electronic states, in our DFT code (576 atoms): 129 s on one H100.", "HSE06 single point of the defect in the perfect supercell, with a search for lower electronic states, in our DFT code, 2 runs (576 atoms): 608 to 630 s each on one H200.", "HSE06 single point of the host alone in the perfect supercell, with a search for lower electronic states, in our DFT code (576 atoms): 87 s on one H200.", "dielectric-dependent r²SCAN hybrid single point of the defect in the perfect supercell, with a search for lower electronic states, in our DFT code (576 atoms): 501 s on one H200.", "dielectric-dependent r²SCAN hybrid single point of the host alone in the perfect supercell, with a search for lower electronic states, in our DFT code (576 atoms): 114 s on one H200."]}